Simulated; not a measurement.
{"formula": "Ga4BiAs3", "space_group": "P-43m", "property": "electron–phonon coupling and superconductivity", "method": {"name": "An attempt at harmonic phonons and their coupling to the electrons by linear response in PBEsol, with spin–orbit coupling, and then at the isotropic Eliashberg equations, with an assumed μ* of 0.13, the conventional value (arXiv:cond-mat/9604124), which we take at the phonons' root mean square energy", "program": "dft"}, "notes": ["The second relaxation and the linear response have no dispersion forces.", "The second relaxation has no spin–orbit coupling.", "It's in PBEsol since the DFT code's linear response in r²SCAN doesn't take spin–orbit coupling."], "caution": "Some of these results are doubtful; see the notes after them.", "structure": {"cell": {"a": 5.815}, "sites": [["Ga", "4e", 0.2615, 0.2615, 0.2615], ["Bi", "1a", 0, 0, 0], ["As", "3c", 0, 0.5, 0.5]], "relaxed_in": "r²SCAN+rVV10", "starting_structure": "a calculated one from the Materials Project"}, "values": {"electron_phonon_coupling_lambda": null, "superconducting_temperature_K": null}, "ground_state": {"method": "r²SCAN+rVV10", "program": "dft", "energy_above_hull_meV_per_atom": 57, "magnetic_order": "none"}, "notes_on_the_results": {"notes": ["No value is given. It is a semimetal or a poor metal, with a plasma energy of 0.1 eV in PBEsol, whose few carriers depend too much on the functional and the mesh.", "λ isn't converged: on half as many points along each axis of the mesh for the Fermi surface, it differs by 1972%. The run's numbers follow all the same. They may be far off.", "The DFT code relaxed the crystal again in PBEsol, where its volume is 0.7% larger. Linear response gave its harmonic phonons and their coupling to the electrons, with spin–orbit coupling, on a mesh that stands for a supercell 12 Å wide. The electrons' smearing of 0.4 eV, with which the phonons were calculated, can hide a weak charge-density wave. For the sums over the Fermi surface, the phonons and their coupling were interpolated onto a much denser mesh.", "Coupling: λ = 0.00, with 0.01 states per eV per atom at PBEsol's Fermi level. The phonons that couple have a logarithmic mean of 8.3 meV and a root mean square of 18.4 meV, so λ⟨ω²⟩ = 2 meV². That product goes inversely as the mass of the atoms that move, so it weighs light atoms most, and compares the strength of scattering only between crystals of like masses. The highest phonon is 31.3 meV.", "Phonons under 6.7 meV give half of λ. By wavevector, the 1% of the zone that couples most strongly gives half. The three lowest of the 24 branches give 33%. By the atoms that move, Ga gives 0.00, Bi gives 0.00 and As gives 0.00.", "Transition: the isotropic Eliashberg equations give none down to 0.1 K with an assumed repulsion of μ* = 0.13, or even 0.10.", "The coupling makes the electrons 1 + λ = 1.00 times as heavy, and with that their heat capacity over the temperature is γ = 0.15 mJ/(mol K²) per formula unit. The bands alone give a plasma energy of E = 0.1 eV and a Fermi speed of v = 0.16 × 10⁶ m/s, in the mean over directions. With no isotropic transition, no gap, penetration depth or coherence length is given.", "With an eighth of the points on the mesh for the Fermi surface, λ comes out 1972% higher. The density of states on the mesh for the Fermi surface is 46% below the converged one, so λ is probably about as much too low. The figure that is given for the states at the Fermi level is the converged one, and not the mesh's. The phonons' own mesh wasn't refined.", "The remaining notes are on the crystal's structure and ground state.", "The ground state's bands, in r²SCAN+rVV10, touch or overlap only slightly, and that functional can close a real gap."], "on_the_method": {"known_error": "In our tests on 11 heavy superconductors it gave 0.4 to 3.4 times the measured transition temperatures, and typically 0.8 times. Those runs had passed the checks that this one failed."}}, "run_times": {"this_property": ["PBEsol single point, 2 runs (8 atoms): 7 s (54 k-points) and 10 s (500 k-points) on 4 vCPUs (AMD EPYC).", "PBEsol relaxation (8 atoms, 256 k-points, 5 steps): 14 s on 4 vCPUs (AMD EPYC).", "PBEsol+SOC DFPT electron–phonon coupling with its ground state, Boltzmann resistivity and Eliashberg equations (8 atoms, 6×6×6 k-mesh, 2×2×2 q-mesh, 18×18×18 fine k- and q-mesh): 35 min on 60 vCPUs (Intel Xeon).", "Together these used 35 vCPU-hours."]}}